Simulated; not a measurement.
{"formula": "NbC", "space_group": "Fm-3m", "property": "sound speeds, the Debye temperature, and rough estimates of the thermal conductivity", "method": {"name": "Christoffel's equation for sound, starting from the crystal as relaxed in vdW-DF2", "program": "VASP 6.6.1", "run_in": "vdW-DF2", "by_quantity": ["Debye temperature, longitudinal speed of sound, transverse speed of sound: vdW-DF2, from the elastic constants"], "in_general": "The elastic constants, from strained cells in the ground state's own method, give the speeds and the Debye temperature. Cahill's model gives the conductivity of a glass, and Slack's formula a rough one for the crystal, with no scattering calculated and the anharmonicity guessed from Poisson's ratio. In our test on 51 measured crystals, with r²SCAN's elastic constants, Slack's was typically off by a factor of 2.6, either way. The ground state's own program gives the stresses. Our own scripts fit the elastic constants to them, and apply the published formulas."}, "structure": {"cell": {"a": 4.569}, "sites": [["Nb", "4a", 0, 0, 0], ["C", "4b", 0.5, 0.5, 0.5]], "relaxed_in": "vdW-DF2", "starting_structure": "a measured one from the Crystallography Open Database"}, "values": {"longitudinal_sound_speed_of_a_polycrystal_in_km/s": 8.22, "shear_sound_speed_of_a_polycrystal_in_km/s": 4.91, "Debye_mean_of_the_sound_speeds_in_km/s": 5.42, "highest_sound_speed_in_any_direction_in_km/s": 8.66, "lowest_sound_speed_in_any_direction_in_km/s": 4.58, "acoustic_impedance_of_a_polycrystal_in_MRayl": 60.1, "Debye_temperature_from_the_elastic_constants_in_K": 706, "least_lattice_thermal_conductivity_at_300_K_by_Cahill's_model_in_W/(m_K)": 1.43, "lattice_thermal_conductivity_at_300_K_by_Slack's_formula_in_W/(m_K)": null}, "notes_on_the_results": {"notes": ["Sound, from the elastic constants by VASP's vdW-DF2: in a polycrystal 8.22 km/s lengthwise and 4.91 in shear, from a bulk modulus of 259 GPa, a shear modulus of 176 GPa and a density of 7.31 g/cm³. Its acoustic impedance is 60.1 MRayl.", "The three waves' speeds in km/s are 8.66, 4.58 and 4.58 along a. Over all directions they range from 4.58 to 8.66.", "Debye temperature: 706 K, from a mean speed of 5.42 km/s, which is over the single crystal's directions and weights the slowest waves most.", "Cahill's model gives 1.43 W/(m K) at 300 K for the conductivity that its lattice would have as a glass, which is roughly the least that it could have.", "In vdW-DF2 it is a metal, whose electrons carry and scatter heat, so Slack's estimate is left out."]}, "run_times": {"this_calculation": ["The learned potential PET-OMat, finite-difference Hessian to precondition DFT's relaxation, 2 runs (2 atoms): 1 s each on 4 vCPUs (AMD EPYC).", "VASP, vdW-DF2 relaxation in a fixed cell for the elastic constants, 2 runs (2 atoms, 25×25×25 k-mesh, 1 step): 1.7 to 2.1 min each on 16 vCPUs (AMD EPYC).", "Together these used 61 vCPU-minutes."]}}